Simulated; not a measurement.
{"formula": "CrNi5Sb", "space_group": "P4/mmm", "property": "Mössbauer parameters", "of": {"nucleus": "121Sb"}, "method": {"name": "r²SCAN", "program": "dft", "known_error": "In our tests its isomer shifts missed 16 measured ones by 0.5 mm/s on average, and its quadrupole couplings missed 83 measured ones of various elements, three of them Sb's, by 10% in the median."}, "notes": ["The parameters are for atoms at rest. Velocities are for the γ ray of 37.13 keV. The coupling is eQVzz, for the ground level's tabulated quadrupole moment Q of −543 mb (Stone, IAEA, INDC(NDS)-0833, 2021).", "The hyperfine field rests on the calculated magnetic order, leaves out its orbital and dipolar parts, and isn't given as a value. At Sb in Pd₂MnSb it was 15% too large (Phys. Rev. C 13, OSTI 7362589).", "The isomer shift is against InSb, from the density at the nucleus by a straight line that is fitted to the measured shifts of 16 sites. In our tests that line put InSb itself at +0.47 mm/s, and not at zero. How well it ranks similar crystals hasn't been tested.", "Spin–orbit coupling is left out, which can move the gradients at and beside Sb. In our tests it moved some heavy elements' by next to nothing, and Bi's in Bi₂Se₃ by over half.", "The gradients are those of the magnetic state, whose order, uneven filling of the orbitals or slight distortion can give a site a gradient or an asymmetry that the structure's symmetry forbids.", "The remaining notes are on the crystal's structure and ground state.", "r²SCAN puts the magnetic metals Cr, Fe and Co too low in energy beside many of their compounds, so one that has been made can seem unstable, most of all where that element is among its competing phases.", "r²SCAN can give a metal moments that are too large, or that the real one lacks, and can choose the wrong order."], "structure": {"cell": {"a": 3.538, "c": 7.213}, "sites": [["Cr", "1a", 0, 0, 0], ["Ni", "1c", 0.5, 0.5, 0], ["Ni", "4i", 0, 0.5, 0.2431], ["Sb", "1d", 0.5, 0.5, 0.5]], "relaxed_in": "r²SCAN", "starting_structure": "a guess, made by putting other elements into a known structure and scaling its cell"}, "values": {"sites": {"Sb": {"isomer_shift_mm_per_s": 1.54, "quadrupole_coupling_mm_per_s": 4.09, "Vzz_1e21_V_per_m2": -9.33, "asymmetry": 0, "Vzz_axis": "along c", "contact_hyperfine_field_T": null}}}, "ground_state": {"method": "r²SCAN", "program": "dft", "energy_above_hull_meV_per_atom": 89, "magnetic_order": "ferromagnetic"}, "notes_on_the_results": {"notes": ["At Sb the calculation gives a contact hyperfine field of +10.9 T, counted as positive along the crystal's net spin moment.", "By Löwdin's projections, Sb's valence shell holds 1.68 s and 3.62 p electrons, of which the p orbital along the axis of Vzz holds 1.25 electrons, and the two across it 1.18 each on average. These counts move charge from anions to cations, so they compare only between sites with like neighbours, and to about 0.03 electron. In our tests an imbalance of under 0.2 electron followed the gradient poorly. In a few test crystals an s electron was worth about −19 mm/s of shift, and a p electron +1."]}, "run_times": {"this_property": ["r²SCAN single point with electric field gradients, 2 runs (7 atoms, spin-polarised): 53 s (1,944 k-points) and 93 s (4,096 k-points) on 16 vCPUs (Intel Xeon).", "r²SCAN single point (7 atoms, 980 k-points, spin-polarised): 56 s on 4 vCPUs (AMD EPYC).", "Together these used 43 vCPU-minutes."]}}